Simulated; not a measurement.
{"formula": "Ca2NH", "space_group": "Fd-3m", "property": "elastic stiffness", "method": {"name": "r²SCAN, from the stresses under strains of about 1% with the atoms relaxed, at 0 K", "program": "dft", "known_error": "In our tests of r²SCAN on semiconductors and insulators without moments, the bulk modulus was typically 6% from the measured one (167 crystals), and the shear modulus 4%, mostly too high (57)."}, "notes": ["The constants are the independent ones, in Voigt's notation.", "The first three moduli are a polycrystal's, as Hill's means of Reuss's and Voigt's bounds, and they give the sound speeds and the Debye temperature. The hydrostatic bulk modulus is a single crystal's, in the limit of zero pressure. The minimum conductivity is Cahill's estimate of what vibrations alone would carry in the same solid fully disordered, at high temperature, and isn't the crystal's.", "An elastically stable crystal can still have unstable vibrations.", "The remaining notes are on the crystal's structure and ground state.", "The gap in r²SCAN is typically 20 to 30% too narrow, by our tests."], "values": {"bulk_modulus_GPa": 59.0, "shear_modulus_GPa": 43.8, "young_modulus_GPa": 105, "poisson_ratio": 0.2, "elastically_stable": true, "elastic_constants_GPa": {"C11": 106, "C12": 35.7, "C44": 50.9}, "density_g_per_cm3": 2.48, "hydrostatic_bulk_modulus_GPa": 59.0, "bulk_modulus_bounds_GPa": [59.0, 59.0], "shear_modulus_bounds_GPa": [43.1, 44.5], "universal_anisotropy_index": 0.17, "bulk_over_shear_modulus": 1.35, "young_moduli_along_x_y_z_GPa": [87.4, 87.4, 87.4], "linear_compressibilities_along_x_y_z_per_TPa": [5.65, 5.65, 5.65], "longitudinal_sound_speed_km_per_s": 6.88, "transverse_sound_speed_km_per_s": 4.2, "mean_sound_speed_km_per_s": 4.64, "debye_temperature_K": 549, "minimum_lattice_thermal_conductivity_W_per_m_K": 1.3}, "structure": {"origin_choice": 2, "cell": {"a": 10.061}, "sites": [["Ca", "32e", 0.238, 0.238, 0.238], ["N", "16c", 0, 0, 0], ["H", "16d", 0.5, 0.5, 0.5]], "relaxed_in": "r²SCAN", "starting_structure": "a measured one, of the deuterated compound, from the Crystallography Open Database"}, "ground_state": {"method": "r²SCAN", "program": "dft", "energy_above_hull_meV_per_atom": 0, "magnetic_order": "none"}, "run_times": {"this_property": ["r²SCAN relaxation in a fixed cell for the elastic constants (16 atoms, 4×4×4 k-mesh, 3 steps): 8 s on 16 vCPUs (Intel Xeon).", "r²SCAN relaxation in a fixed cell for the elastic constants (16 atoms, 4×4×4 k-mesh, 3 steps): 31 s on 4 vCPUs (Intel Xeon Platinum 8259CL).", "Together these used 4.2 vCPU-minutes."]}}